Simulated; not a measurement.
{"formula": "LaSb5O12", "space_group": "R-3m", "property": "lattice thermal conductivity", "of": {"temperature_K": 600}, "method": {"name": "the phonons' Boltzmann equation with three-phonon, four-phonon and isotope scattering, and wave-like tunnelling between branches, on forces from r²SCAN", "program": "The DFT code, phono3py 4.13 and FourPhonon 1.3, with our own scripts for the force constants", "known_error": "In our test of r²SCAN near 300 K on 44 crystals that are bonded in three dimensions, it lay typically 13% above single crystals' measured values and 50% above polycrystals', and one in ten was off by a factor of 2."}, "notes": ["The conductivity is a mean over directions, for the perfect lattice as it is at 0 K, whether or not that survives to this temperature.", "The force constants were fitted to the forces in 78 randomly displaced supercells, with Born charges found by perturbation theory with r²SCAN.", "The strongest bonds set the cubic forces' share, which says little of a loosely held atom.", "The carriers' medians are weighted by the heat that each mode carries, and that of the free path needn't be the product of the other two. These medians follow whichever modes still carry the heat, so more scattering can raise them.", "Branches are counted from the lowest at each wavevector.", "The phonons' mesh has 441 wavevectors, and a listed mode's share of the heat is that of all its equivalent wavevectors together. The modes nearest Γ also stand for the longer waves that the mesh misses, so their shares, and those of the lowest frequencies, depend on the mesh.", "Tunnelling between branches is in the conductivity, and is left out of the shares of the heat and of the medians.", "The grains' walls are taken to scatter every phonon. The values by axis within one grain have the bulk crystal's tunnelling.", "An element's sites are numbered in the order in which the structure lists them.", "Wavevectors q are in the reciprocal axes of the conventional cell.", "The values leave out spin–orbit coupling.", "The remaining notes are on the crystal's structure and ground state.", "The gap in r²SCAN is typically 20 to 30% too narrow, by our tests."], "structure": {"cell": {"a": 7.306, "c": 16.551}, "sites": [["La", "3a", 0, 0, 0], ["Sb", "6c", 0, 0, 0.3476], ["Sb", "9d", 0.5, 0, 0.5], ["O", "18h", 0.1247, 0.8753, 0.1338], ["O", "18h", 0.1316, 0.8684, 0.7167]], "relaxed_in": "r²SCAN", "starting_structure": "a measured one from the Crystallography Open Database"}, "values": {"conductivity_W_per_m_K": 2.8, "conductivity_by_axis_W_per_m_K": {"a": 3.3, "b": 3.3, "c": 1.9}, "isotopically_pure_conductivity_W_per_m_K": 2.8, "conductivity_in_100_nm_grains_W_per_m_K": 2.2, "conductivity_by_axis_within_one_100_nm_grain_W_per_m_K": {"a": 2.6, "b": 2.6, "c": 1.5}, "frequency_below_which_heat_is_carried_in_100_nm_grains_cm-1": {"50%": 63, "90%": 386}, "percent_of_heat_by_the_lowest_three_branches_in_100_nm_grains": 71, "lattice_thermal_diffusivity_mm2_per_s": 1.0, "isochoric_heat_capacity_MJ_per_m3_K": 2.7, "heat_carriers": {"median_free_path_nm": 19, "median_speed_km_per_s": 2.7, "median_lifetime_ps": 7.3, "percent_of_heat_capacity_that_carries_half_the_heat": 0.66}, "frequency_below_which_heat_is_carried_cm-1": {"50%": 52, "90%": 283}, "percent_of_heat_by_frequency_cm-1": {"0 to 100": 81, "100 to 200": 6, "200 to 300": 4, "300 to 400": 2, "400 to 500": 2, "500 to 600": 0, "over 600": 5}, "percent_of_heat_by_branch": {"1": 21, "2": 31, "3": 25, "4": 2, "5": 1, "6": 1, "7 to 54": 18}, "modes_that_carry_the_most_heat": [{"branch": 3, "at": "q = (1/7, 0, 0)", "equivalent_wavevectors": 6, "frequency_cm-1": 45, "speed_km_per_s": 5.6, "lifetime_ps": 14, "percent_of_heat": 8.0}, {"branch": 2, "at": "q = (1/7, 0, 0)", "equivalent_wavevectors": 6, "frequency_cm-1": 26, "speed_km_per_s": 3.1, "lifetime_ps": 30, "percent_of_heat": 4.8}, {"branch": 3, "at": "q = (0, 1/7, 1/3)", "equivalent_wavevectors": 6, "frequency_cm-1": 51, "speed_km_per_s": 4.9, "lifetime_ps": 12, "percent_of_heat": 4.2}, {"branch": 1, "at": "q = (1/7, 0, 0)", "equivalent_wavevectors": 6, "frequency_cm-1": 21, "speed_km_per_s": 2.7, "lifetime_ps": 30, "percent_of_heat": 3.8}, {"branch": 2, "at": "q = (1/7, 0, 1/3)", "equivalent_wavevectors": 6, "frequency_cm-1": 31, "speed_km_per_s": 2.8, "lifetime_ps": 28, "percent_of_heat": 3.2}, {"branch": 1, "at": "q = (1/7, 0, 1/3)", "equivalent_wavevectors": 6, "frequency_cm-1": 30, "speed_km_per_s": 2.9, "lifetime_ps": 24, "percent_of_heat": 2.9}, {"branch": 3, "at": "q = (1/7, 0, 1/3)", "equivalent_wavevectors": 6, "frequency_cm-1": 51, "speed_km_per_s": 4.9, "lifetime_ps": 8.4, "percent_of_heat": 2.9}, {"branch": 3, "at": "q = (0, 0, 1/3)", "equivalent_wavevectors": 2, "frequency_cm-1": 30, "speed_km_per_s": 4.3, "lifetime_ps": 26, "percent_of_heat": 2.6}], "heat_capacity_weighted_anharmonic_linewidth_percent_of_frequency": 3.3, "cubic_forces_at_classical_thermal_displacements_percent_of_harmonic": 21, "four_phonon_percent_of_heat_carrying_phonons_scattering": 7, "tunnelling_percent_of_conductivity": 16}, "ground_state": {"method": "r²SCAN", "program": "dft", "energy_above_hull_meV_per_atom": 0, "magnetic_order": "none"}, "notes_on_the_results": {"notes": ["The conductivity would be 6% higher without four-phonon scattering, and unchanged in the relaxation-time approximation.", "Our own correction for the longest sound waves, which phono3py's mesh samples poorly, gives 13% of the conductivity.", "Tunnelling isn't calculated again for the mean values without four-phonon scattering, with one isotope of each element and in grains, but is held at 0.46 W/(m K).", "By the fitted force constants, the lowest optical mode at Γ is 95 cm⁻¹, moving the atoms mostly perpendicular to c, with 67% of its kinetic energy on La and 29% on Sb (23% on Sb2); and the lowest mode of the waves that double the cell, at q = (1/2, 0, 1/2), is 46 cm⁻¹, moving the atoms mostly perpendicular to c, with 46% of its kinetic energy on Sb (38% on Sb2), 29% on O (16% on O2 and 13% on O1) and 25% on La.", "A separate calculation of its harmonic spectrum, by frozen waves, found no imaginary mode at its own wavevectors."]}, "run_times": {"this_property": ["Drawing of randomly displaced supercells: 2 s on 4 vCPUs (AMD EPYC).", "r²SCAN single point, 44 runs: from 8 s (72 atoms, 4 k-points) to 22 s (90 atoms, 6 k-points) on 16 vCPUs (AMD EPYC), summing to 10 min.", "r²SCAN single point, 38 runs: from 15 s (54 atoms, 4 k-points) to 29 s (90 atoms, 2 k-points) on 4 vCPUs (AMD EPYC), summing to 13 min.", "r²SCAN DFPT permittivity and Born charges with their ground state (18 atoms, 50 k-points, further k-points of its own for the field's response): 13 s on 16 vCPUs (AMD EPYC).", "phono3py and FourPhonon, phonon Boltzmann transport with three-phonon scattering and randomly sampled four-phonon processes, after a fit of force constants to given forces (18 atoms, 441 three-phonon q-points): 3.6 min on 16 vCPUs (AMD EPYC).", "Together these used 4.6 vCPU-hours."]}}